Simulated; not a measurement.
{"property": "formation energy and charge levels of a defect in a 2D semiconductor or insulator", "host": "monolayer MoS₂ (2H) under 4% biaxial tension", "formula": "MoS2", "defect": "Ge on a site of S", "symbol": "Ge_S", "series": ["Atoms on a site of S, in monolayer MoS₂ under 4% biaxial tension, with what is put in changing", "Ge_S in monolayer MoS₂, with the biaxial strain changing"], "method": "Plane-wave PAW DFT in our DFT code, on a free-standing monolayer that repeats only in its plane, with no symmetry and no vibrations. r²SCAN+rVV10 made 83 rough relaxations in a cell of 48 sites at one k-point, from different sites, remade bonds, random moves and net spins, and from the lowest neutral shapes among 120 relaxations in a learned potential. The search had no starts from the learned potential PET-MAD. In 3,051 other cases its starts gave a neutral form over 0.1 eV (4% of a typical gap) below the other first starts' in 1.0%, and such a form of another defect in 2.4%. That test covered only neutral states. r²SCAN+rVV10 relaxed the lowest few at each charge in the main cell of 108 sites at Γ, and HSE06, which has no dispersion here, relaxed the lowest few of those, and each charge's shape at the next. r²SCAN+rVV10 also tried HSE06's lowest. rev-vdW-DF2 relaxed only r²SCAN+rVV10's lowest, or failing that HSE06's. Each of these three functionals has its own lattice, which is strained and held. Forces were brought under 0.025 eV/Å. The charges from −2 to +2 were tried. The screened hybrid is a single point on HSE06's structure. It is r²SCAN with a share of exact exchange that follows the sheet's calculated screening, from 5% at short range to 100% at long range. Spin–orbit coupling is only in the values that name it, which are single points with any moment along the normal. Each listed charge's lowest state in the main cell was tested by our DFT code's search for lower electronic states. A charged cell is corrected to a lone defect by our own form of the dielectric-slab correction (after Komsa and others, Phys. Rev. X 4, 031044), with r²SCAN+rVV10's static polarisabilities and the far atoms' potentials.", "lab_check_and_known_error": "This kind missed its lab check for levels, sites and ionisation energies, and passed it for the type of doping. The levels were measured by tunnelling in Mo and W dichalcogenides on substrates, while these sheets are free, and are themselves uncertain by 0.1 to 0.35 eV. With spin–orbit shifts added, HSE06's one-electron levels missed 21 measured depths by 0.30 eV on average (14% of the gap, against a mark of 10%), mostly by being shallower, and ordered 87% of clearly different pairs rightly. Its charge transition levels missed 12 by 0.29 eV (15%), the screened hybrid's by 0.27 (14%), and both ordered only 55% rightly. HSE06 had the measured type of doping in 24 of 26 cases, and the site, shape or spin in 10 of 14, some of them measured on thicker crystals, and two hosts' ionisation energies missed by 3% on average. Before doubtful measurements were set aside those were 25 of 29, 10 of 15 and, for three hosts, 6%. No formation energy was checked against a measurement. In r²SCAN+rVV10, and mostly in Mo and W dichalcogenides, a cell about twice as large moved formation energies and levels by 0.02 eV on average (under 1% of the mean energy or gap), though a shallow carrier's can move by 0.2. In that functional VASP repeated 49 formation energies to 0.02 eV on average (0.7% of their mean size), and 99 levels to under 0.01 eV (0.3% of the gap). In 59 cases from across this kind, a search with three times the starts found an HSE06 state that was over 0.1 eV lower (4% of a typical gap) at 10 of 195 charges, by up to 0.85 eV, though at none in a Mo or W dichalcogenide.", "definitions": "A defect counts as named while its guests stay near their sites and no other atom leaves its own by most of a bond. Other defects of the same atoms, such as swaps, weren't searched in full. Charge transition levels are thermodynamic, between the lowest shapes and spins found at each charge, and include the weakly screened energy of charging a sheet in vacuum. Of the band gaps, only the screened hybrid's and G₀W₀'s have that energy too, so a level just beyond another method's edge (a negative depth) can be inside a free sheet's gap. The screened hybrid's depths can be a few tenths of an eV too large, as its gap is mostly wider than G₀W₀'s and lacks spin–orbit coupling. A substrate or a dielectric would narrow the gap, and make donors and acceptors shallower. A carrier spreads over the cell if its mean weight on the outer half of the atoms is over 60% of that on all. A charge that is only such a carrier isn't counted, and a method that doesn't hold a charge has no value for its levels. A defect that is positive at mid-gap acts as a donor, and one that is negative as an acceptor, while a neutral one may still be a deep trap. There two charges are given where a level lies within 0.1 eV, and a neutral defect's spread carrier counts as given up. The screening length is 2π times the in-plane polarisability. One-electron levels are Kohn–Sham eigenvalues above that method's valence band, aligned by the far atoms with no charge correction. They're among the ten bands on either side of the last filled one, less those that spread over the cell. Without spin or spin–orbit coupling each holds two electrons. HSE06's solid reservoirs have r²SCAN+rVV10's cells, which are scaled to its own minimum unless they hold layers, chains or molecules. In a limit that is rich in one of the host's elements, the monolayer sets the other's, and no further compound is considered. A method in which the monolayer is unstable against its elements has no such limits. Heights count from the bent sheet, and nearest atoms are in Å from the defect's middle, with z along the normal. Moments are Hirshfeld's. A small v is a vacancy.", "notes": ["In r²SCAN+rVV10 the level to the charge +2 lies well inside the valence band, and isn't listed.", "At the charge +1, r²SCAN+rVV10 didn't hold a further hole at the defect.", "In HSE06 the level to the charge -2 lies well inside the conduction band, and isn't listed."], "host_values": {"lattice_constants_Å": {"HSE06": [3.276], "r²SCAN+rVV10": [3.299], "rev-vdW-DF2": [3.297]}, "bonds_in_HSE06_Å": {"Mo–S": [2.42]}, "band_gap_eV": {"HSE06": 1.29, "screened hybrid": 1.76, "r²SCAN+rVV10": 0.88, "rev-vdW-DF2": 0.9, "r²SCAN+rVV10 with spin–orbit coupling": 0.88}, "valence_band_from_the_vacuum_eV": {"HSE06": -6.16, "screened hybrid": -6.36, "r²SCAN+rVV10": -5.9, "rev-vdW-DF2": -5.94, "r²SCAN+rVV10 with spin–orbit coupling": -5.9}, "static_screening_length_in_r²SCAN+rVV10_Å": 46.4, "formation_energy_eV_per_formula_unit": {"HSE06": -2.77, "r²SCAN+rVV10": -2.63, "rev-vdW-DF2": -2.54}}, "formation_energy_when_neutral_eV": {"from diamond-structure Ge and α-S": {"HSE06": 2.89, "r²SCAN+rVV10": 2.95, "rev-vdW-DF2": 2.79}, "on the two limits": "They are lower bounds, since a guest's own compounds with the host's elements may form first, which can raise them by several eV.", "Mo-rich, with Ge from diamond-structure Ge": {"HSE06": 1.5, "r²SCAN+rVV10": 1.63, "rev-vdW-DF2": 1.52}, "S-rich, with Ge from diamond-structure Ge": {"HSE06": 2.89, "r²SCAN+rVV10": 2.95, "rev-vdW-DF2": 2.79}}, "charge_with_the_Fermi_level_at_mid_gap": {"HSE06": "0", "screened hybrid": "0", "r²SCAN+rVV10": "0", "rev-vdW-DF2": "0"}, "charges_stable_within_the_gap": {"HSE06": [0, -1], "screened hybrid": [0, -1]}, "charge_transition_levels": [{"transition": "(0/-1)", "from_the_vacuum_eV": {"HSE06": -5.16, "screened hybrid": -5.22, "r²SCAN+rVV10": -5.16, "rev-vdW-DF2": -5.16, "r²SCAN+rVV10 with spin–orbit coupling": -5.16}, "above_the_valence_band_eV": {"HSE06": 1.0, "screened hybrid": 1.14, "r²SCAN+rVV10": 0.74, "rev-vdW-DF2": 0.78, "r²SCAN+rVV10 with spin–orbit coupling": 0.74}, "below_the_conduction_band_eV": {"HSE06": 0.29, "screened hybrid": 0.62, "r²SCAN+rVV10": 0.14, "rev-vdW-DF2": 0.12, "r²SCAN+rVV10 with spin–orbit coupling": 0.14}}], "agreement_of_the_methods": "HSE06, r²SCAN+rVV10 and rev-vdW-DF2 agree on the sign of the formation energy from the elements, and span 0.16 eV, or 5% of the largest. HSE06, screened hybrid, r²SCAN+rVV10 and rev-vdW-DF2 agree on its charge at mid-gap. From the vacuum, the 4 functionals' (0/-1) levels span 0.06 eV, or 5% of HSE06's gap.", "states": [{"charge": 0, "method": "HSE06", "net_spin_μB": 0, "structure": "One Ge lies 0.25 Å inwards from a site of S, with 3 Mo at 2.48 Å and 1 S at 2.54 Å.", "Bader_charges_e": ["Ge +0.21"], "one_electron_levels_in_the_gap_eV": {"HSE06": [], "r²SCAN+rVV10 with spin–orbit coupling": []}, "nearest_atoms": ["Ge 0.00 0.00 1.29", "Mo 1.83 1.06 0.00", "Mo 0.00 -2.12 0.01", "Mo -1.83 1.06 0.01", "S 0.00 0.00 -1.25", "S -3.36 0.02 1.54", "S -1.66 -2.92 1.53", "S -1.70 2.90 1.54", "S 1.66 -2.92 1.53", "S 1.69 2.90 1.53", "S 3.36 0.02 1.53"], "next_states_found": [{"higher_by_eV": {"HSE06": 0.52}, "net_spin_μB": 2, "structure": "One Ge lies 0.07 Å outwards from a site of S, with 3 Mo at 2.57 Å."}]}, {"charge": -1, "method": "HSE06", "net_spin_μB": 1, "structure": "One Ge lies 0.08 Å outwards from a site of S, with 3 Mo at 2.56 Å.", "largest_moments_μB": ["Ge 0.53", "Mo 0.11", "Mo 0.11", "Mo 0.11"], "Bader_charges_e": ["Ge +0.08"], "one_electron_levels_in_the_gap_eV": {"HSE06": ["0.09: up, filled, 56% on Mo, 31% on S, 13% on Ge"], "r²SCAN+rVV10 with spin–orbit coupling": ["0.11: filled"]}, "charge_correction_eV": 0.68, "nearest_atoms": ["Ge 0.00 0.00 1.59", "Mo 0.00 -1.99 -0.02", "Mo -1.72 0.99 -0.02", "Mo 1.72 0.99 -0.02", "S 0.00 0.00 -1.42", "S 1.65 -2.86 1.51", "S 3.30 0.00 1.51", "S -1.65 -2.86 1.51", "S -1.65 2.85 1.51", "S 1.65 2.86 1.51", "S -3.30 0.00 1.51"], "next_states_found": [{"higher_by_eV": {"HSE06": 0.47}, "net_spin_μB": 1, "structure": "One Ge lies 0.29 Å inwards and 0.06 Å sideways from a site of S, with 1 S at 2.44 Å and 3 Mo at 2.49 (×2) and 2.51 Å. Its moments are opposed (a broken-symmetry state), so this isn't a true gap between multiplets."}]}], "lowest_neutral_shapes_of_the_search": [{"method": "r²SCAN+rVV10, roughly, in the small cell", "above_the_lowest_eV": 0.0, "net_spin_μB": 0, "structure": "One Ge lies 0.26 Å inwards from a site of S, with 3 Mo at 2.48 Å and 1 S at 2.55 Å."}, {"method": "r²SCAN+rVV10, roughly, in the small cell", "above_the_lowest_eV": 0.38, "net_spin_μB": 2, "structure": "One Ge lies 0.11 Å outwards and 0.09 Å sideways from a site of S, with 3 Mo at 2.55 (×2) and 2.66 Å."}, {"method": "r²SCAN+rVV10, roughly, in the small cell", "above_the_lowest_eV": 0.6, "net_spin_μB": 2, "structure": "One Ge lies 0.52 Å outwards from a site of S, with 3 Mo at 2.80 (×2) and 2.83 Å."}], "run_times": ["r²SCAN+rVV10 single point in our DFT code (48 atoms): 20 s on 4 vCPUs (AMD EPYC).", "r²SCAN+rVV10 rough relaxations of the search, up to eight in turn, in our DFT code, 23 runs (48 atoms): 29 to 947 s each on 4 vCPUs (AMD EPYC 9755).", "relaxations with a learned potential, and not DFT (48 atoms): 6 s on one shared H100.", "r²SCAN+rVV10 single point in our DFT code, 5 runs (108 atoms): 23 to 125 s each on 16 vCPUs (AMD EPYC, AMD EPYC 9755, Intel Xeon 6975P-C).", "r²SCAN+rVV10 relaxation in our DFT code, 12 runs (108 atoms): 79 to 304 s each on 16 vCPUs (AMD EPYC 9755).", "HSE06 single point in our DFT code (108 atoms): 11 s on one H200.", "HSE06 relaxation in our DFT code, 8 runs (108 atoms): 12 to 26 s each on one H100.", "HSE06 search for a lower electronic state in our DFT code, 3 runs (108 atoms): 30 to 51 s each on one H100.", "r²SCAN+rVV10 search for a lower electronic state in our DFT code, 3 runs (108 atoms): 350 to 592 s each on 16 vCPUs (AMD EPYC 9755).", "screened hybrid single point in our DFT code (108 atoms): 22 s on one H200.", "screened hybrid single point with a search for a lower electronic state in our DFT code, 3 runs (108 atoms): 30 to 68 s each on one H100.", "rev-vdW-DF2 single point in our DFT code (108 atoms): 31 s on 16 vCPUs (AMD EPYC).", "rev-vdW-DF2 relaxation with a search for a lower electronic state in our DFT code, 3 runs (108 atoms): 81 to 205 s each on 16 vCPUs (AMD EPYC 9755).", "r²SCAN+rVV10 spin–orbit single point in our DFT code (108 atoms): 16 s on one H200.", "r²SCAN+rVV10 spin–orbit single point with a search for a lower electronic state in our DFT code, 3 runs (108 atoms): 16 to 26 s each on one H100."]}